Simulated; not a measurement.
{"formula": "YMg11Ag", "space_group": "C2/m", "property": "optical response and colour of a metal", "method": {"name": "r²SCAN", "program": "dft", "known_error": "In our tests on 21 metals, its reflectance near 633 nm missed the measured one by 4 percentage points in the median, but by 19 to 28 in copper, TiN and AuAl₂, and in an earlier test by 38 in VN."}, "notes": ["The spectrum is that of independent particles, without local fields or spin–orbit coupling. The free electrons' damping isn't calculated, but taken as 0.1 eV. The transitions between bands are smeared by 0.1 eV, and their lifetimes, which would smooth peaks and dips, are left out.", "A reflectance is a flat surface's at normal incidence, and the colour is that of its mirror reflection in daylight. They and ε are means over polarisations. The film is free-standing and has that mean ε, and the sunlight is AM1.5G. The sphere is far smaller than the wavelength, and a value for a range is a mean over photon energy. The dip is the lowest clear local minimum from 390 to 750 nm, and its place is only rough.", "The lowest plasmon is taken as the first energy at which ε₁ rises through zero with an ε₂ under 2, or under 5 if that zero is sharp. The strongest peak of energy loss can lie far higher. Over 8 eV ε₁ often grazes zero, so the plasmon can be many eV wide, and another zero could have counted. Its energy hasn't been tested against measurement."], "structure": {"cell": {"a": 5.74, "b": 14.378, "c": 7.652, "beta": 111.11}, "sites": [["Y", "2a", 0, 0, 0], ["Mg", "2c", 0, 0, 0.5], ["Mg", "4e", 0.25, 0.25, 0], ["Mg", "8j", 0.0995, 0.3964, 0.2151], ["Mg", "8j", 0.1815, 0.1719, 0.3555], ["Ag", "2d", 0, 0.5, 0.5]], "relaxed_in": "r²SCAN", "starting_structure": "a calculated one from the Alexandria database"}, "values": {"unscreened_plasma_energy_of_free_electrons_eV": 4.44, "least_unscreened_plasma_energy_over_polarisations_eV": 4.03, "polarisation_of_plasmon_and_onset": "in the direction in which the crystal conducts best", "lowest_plasmon_eV": 10.72, "interband_onset_eV": null, "reflectance_percent": {"450 nm": 78, "550 nm": 76, "633 nm": 74, "650 nm": 73}, "permittivity_at_633_nm": {"ε1": -20, "ε2": 25}, "dip_in_reflectance": {"wavelength_nm": 730, "reflectance_percent": 73}, "interband_ε2": {"0.5 eV": 116, "0.75 eV": 68, "1 eV": 45, "1.25 eV": 38, "1.5 eV": 34, "2 eV": 23, "3 eV": 6.6, "5 eV": 1.4}, "plasmonic_quality_−ε1/ε2_at_633_nm": 0.8, "colour_CIELAB": {"L*": 90, "a*": 0, "b*": -2, "C*": 2}, "sunlight_absorbed_by_an_opaque_piece_percent": 24, "daylight_through_a_10_nm_film_percent": 18, "width_of_hyperbolic_range_eV": 0.0, "absorption_of_a_small_sphere_in_water_um2_per_um3": {"400 to 700 nm": 10, "700 to 1350 nm": 3.3}, "mean_interband_ε2_from_800_to_2500_nm": 55}, "ground_state": {"method": "r²SCAN", "program": "dft", "energy_above_hull_meV_per_atom": 4, "magnetic_order": "none"}, "notes_on_the_results": {"notes": ["The free electrons' plasma energy is 4.44 eV (5.1 along a, 4.1 perpendicular to the ab plane and 4.0 along b). The plasmon is given for light polarised in the direction in which the crystal conducts best. With the transitions between bands, the lowest plasmon lies at 10.72 eV, where that polarisation's ε₁ rises through zero and ε₂, with the free electrons' part, is 0.23.", "For light polarised in the direction in which the crystal conducts best, the ε₂ of the transitions between bands is already over 1 at 0.3 eV, the lowest energy that is looked at, so no onset is given. A clear window, in which it stays under 1 just above the plasmon, is looked for only where the plasmon lies under 5 eV.", "At 633 nm, depending on the polarisation, the reflectance runs from 72 to 76%, a contrast of 4 points.", "The absorption of a small sphere of it in water has no strong, clear peak between 0.5 and 5 eV, but rises to 313 μm² per μm³ by 5 eV. The sphere's plasmon needs ε₁ near −3.5 and a small ε₂."]}, "run_times": {"this_property": ["r²SCAN single point with independent-particle optics (13 atoms, 240 k-points, 161 bands, k·p interpolation between the k-points): 63 s on 16 vCPUs (AMD EPYC)."]}}